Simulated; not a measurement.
{"formula": "SiO2", "space_group": "C2/c", "property": "band gap under pressure", "method": {"name": "r²SCAN, from cells of slightly less and more volume with the shape and atoms relaxed, at 0 K", "program": "dft", "known_error": "In our tests of r²SCAN on nine mostly stiff crystals without moments, the gap's dE/d ln V was on average 1.0 eV from the measured one and its dE/dP 7 meV per GPa, though a soft crystal's error per GPa can be many times that."}, "notes": ["The remaining notes are on the crystal's structure and ground state.", "The gap in r²SCAN is typically 20 to 30% too narrow, by our tests."], "values": {"gap_slope_with_pressure_meV_per_GPa": 134, "gap_slope_with_log_volume_eV": -3.36, "least_direct_gap_slope_with_log_volume_eV": -2.03, "hydrostatic_bulk_modulus_GPa": 25.0}, "measured": ["Measured on SiO2 (amorphous, fused silica): bulk modulus 36.9 GPa (Corning 7940).", "Measured on SiO2 (amorphous, fused quartz): bulk modulus 36.5 GPa.", "Measured on SiO2 (amorphous, fused quartz): bulk modulus 36.4 GPa (ultrasonic)."], "structure": {"cell": {"a": 13.793, "b": 4.868, "c": 8.713, "beta": 128.86}, "sites": [["Si", "4e", 0, 0.0315, 0.25], ["Si", "8f", 0.1666, 0.2519, 0.1536], ["O", "8f", 0.0642, 0.2247, 0.1861], ["O", "8f", 0.1056, 0.161, 0.9317], ["O", "8f", 0.212, 0.4331, 0.6869]], "relaxed_in": "r²SCAN", "starting_structure": "a measured one from the Crystallography Open Database"}, "ground_state": {"method": "r²SCAN", "program": "dft", "energy_above_hull_meV_per_atom": 0, "band_gap_eV": 6.59, "magnetic_order": "none"}, "notes_on_the_results": {"notes": ["With 2% less and more volume (steps of 0.02 in ln V), and the shape and atoms relaxed, the pressure changes by +0.54 and −0.46 GPa, which is a bulk modulus of 25.0 GPa. Each 1% of volume changes a by 0.24%, b by 0.42% and c by 0.37%, and the angles too.", "The r²SCAN gap changes by +68 meV when squeezed and by −66 meV when stretched, so dE/d ln V is −3.36 eV and dE/dP is 134.2 meV per GPa.", "The least direct gap changes by +40 meV when squeezed and by −41 meV when stretched, so its dE/d ln V is −2.03 eV and its dE/dP is 81.0 meV per GPa."]}, "run_times": {"this_property": ["r²SCAN relaxation in a fixed cell, 7 runs (18 atoms, 192 k-points): from 8 s (1 step) to 39 s (6 steps) on 16 vCPUs (AMD EPYC), summing to 2.5 min.", "r²SCAN single point with band energies, 3 runs (18 atoms, 45 k-points): from 3 s to 10 s (both of those: bands at 48 k-points) on 16 vCPUs (AMD EPYC), summing to 17 s.", "Together these used 44 vCPU-minutes."]}}